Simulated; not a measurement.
{"film": "amorphous In–Ga–Zn oxide (In:Ga:Zn = 4:2:3)", "defect": "one added H", "method": "Plane-wave PAW DFT in VASP 6.6.1, with the potentials In_d, Ga_d_GW, Zn, O and H, at 450 eV, in a periodic amorphous cell of about 72 metal atoms, made self-consistent at the one k-point (¼, ¼, ¼). Each run begins with a rough one in PBEsol, which in a charged cell gives a BRMIX warning, as it starts from neutral atoms. Every run is a single point at a structure that r²SCAN relaxed in our DFT code, in a cell that a learned potential had quenched. A defect's structure is a minimum from a search about one site. It needn't be the lowest there, nor its charge the stable one. The cell has one defect for about 100 O, and a uniform background cancels any charge. Its O are matched to the perfect film's by the least movement, which also names any vacant site, and a distance from the defect is from the nearest of that site and its H. r²SCAN and LAK are meta-GGAs, and HSE06 is a screened hybrid. A quadrupole coupling, as NMR sees it, is C_Q = eQV_zz/h, where V_zz is the largest principal value in size of the electric field gradient at the nucleus, with the atoms at rest and no spin. η is that tensor's asymmetry, from 0 to 1, and near 1 the sign of C_Q means little. Q is 2.85783 for ²H, −25.58 for ¹⁷O, 772 for ¹¹⁵In, 107 for ⁷¹Ga and 122 for ⁶⁷Zn, in mb (Pyykkö, Mol. Phys. 116, 1328, 2018), the last good to 8%. The cores are frozen, so their polarisation is left out. The atoms described are any H, any hydroxyl's O, the nearest metal to any H on metal and, where electrons are trapped, the nearby metal or pair of metals whose spheres gain most s electrons in r²SCAN. Beside an H, those must also match the metals that hold the electrons in our DFT code. If that leaves no O or no metal, the most changed one is added, which is that within 4 Å whose 1s level the defect moves most, up or down. In, Ga and Zn count as bonded to O within 2.65, 2.35 and 2.5 Å, and to H within 2.45, 2.2 and 2.25, and H to O within 1.3.", "film's_making": "The film is modelled by 6 cubic, periodic and stoichiometric cells of 168 atoms, with no surface and no hydrogen of their own. A learned potential cooled each from a melt, at 10 K/ps from 1,900 to 700 K, at no pressure. 2 more of this film's cells were dropped for beginning to crystallise. r²SCAN relaxed the cells to zero pressure, though a cube keeps a shear stress of about 1 GPa, and aged them: it put a vacancy (neutral, and +2) or a proton at each O, or a hydride beside each metal atom, relaxed, undid that and relaxed again, and kept any form that was over 0.04 eV lower with no O–O or metal–metal bond. A wider search can still find lower ones. A sputtered or ALD film isn't made so, and its structure may differ.", "known_errors": "Against PySCF's r²SCAN with all electrons in 11 small molecules, the gradients at In, Ga and Zn were on average 10 to 12% too small with the usual potentials, and 2 to 4% with semicore ones, which free the next s and p shells. With either they were about 4% too small at O, and 3% too large at H. In four cells of amorphous InGaZnO₄, semicore potentials raised In's by 10%, Ga's by 9% and Zn's by 4%. No value here is corrected for that. In five defects' cells with the usual potentials, a cutoff of 600 eV or four k-points moved an element's in r²SCAN by under 1% on average. No larger cell was tried, and no second code has repeated a film.", "lab_check": "Against seven measured couplings of Zn, Ga and O in crystalline oxides and hydroxides, r²SCAN's median miss was 20%, which misses our bar of 15%, LAK's 20% and HSE06's 18%. r²SCAN's were 20 to 26% too small at three Ga, 43% at the one Zn, and up to 17% too large at three O. With semicore potentials, which we tried afterwards, its median miss was 18%. We found none at In or H, or in a film.", "series": "Quadrupole couplings: added H atoms in amorphous In–Ga–Zn oxide (In:Ga:Zn = 4:2:3)", "cell": {"name": "cell 3, site 149", "atoms_with_no_defect": "In32 Ga16 Zn24 O96", "side_Å": 13.0, "film's_density_g/cm³": 6.04}, "charge": "−1", "hydrogen_is": "a hydroxyl", "atoms_within_4_Å_of_the_defect_or_described_below,_by_their_numbers_in_this_cell,_xyz_in_Å": "H 168: 0.00 0.00 0.00; O 137: 0.97 0.14 -0.03; O 108: -1.87 -0.15 -0.05; Zn 69: -1.52 0.49 -1.86; In 18: 1.52 -1.45 -1.35; In 19: 0.97 2.33 0.01; In 5: -0.70 -1.90 1.72; O 135: -0.54 -1.17 -2.39; O 75: 0.12 -2.73 -0.20; O 149: -0.44 2.16 -1.65; Zn 60: -2.28 1.46 1.03; O 92: -0.75 2.58 1.31; O 146: -0.37 -0.08 3.00; In 8: -1.65 -2.73 -1.41; O 86: 1.13 -2.31 2.66; In 6: 0.29 1.97 3.16; O 144: 1.98 2.54 2.02; O 113: 3.03 2.31 -0.55; O 129: 2.96 -2.47 -0.02; In 14: -3.63 -1.15 0.73", "about_this_form": ["In r²SCAN this form's highest filled level lies over the conduction edge or within 0.3 eV of it, so in a larger cell the band may take its electrons.", "Its H is bonded as at charge +1, and metals nearby trap the two further electrons. Except in Ga-rich films with no In, such forms nearly always lie over their site's form at +1 in HSE06, even with the Fermi level at the conduction edge."], "nuclei": [{"nucleus": "²H of atom 168", "is": "a hydroxyl's H", "neighbours_(and_how_many_O_each_metal_has)": "nearest O at 0.983 and 1.88 Å; its O has In at 2.14 Å (6 O), In at 2.20 Å (6 O)", "C_Q_MHz": {"r²SCAN": 0.237, "LAK": 0.235, "HSE06": 0.238}, "η": {"r²SCAN": 0.07, "LAK": 0.07, "HSE06": 0.07}}, {"nucleus": "¹⁷O of atom 137", "is": "a hydroxyl's O", "neighbours_(and_how_many_O_each_metal_has)": "In at 2.14 Å (6 O), In at 2.20 Å (6 O); H at 0.983 Å", "from_the_defect_Å": 0.98, "in_the_perfect_film": "In at 2.09 Å (6 O), In at 2.10 Å (5 O), In at 2.15 Å (6 O)", "moved_from_there_Å": 0.17, "in_the_perfect_film_in_r²SCAN": {"C_Q_MHz": 5.4, "η": 0.54}, "C_Q_MHz": {"r²SCAN": 6.2, "LAK": 6.04, "HSE06": 6.36}, "η": {"r²SCAN": 0.78, "LAK": 0.92, "HSE06": 0.72}}, {"nucleus": "¹¹⁵In of atom 5", "is": "a metal with a share of the trapped electrons", "neighbours": "O at 2.10, 2.25 and 2.25 Å; nearest metal Zn at 2.67 Å", "from_the_defect_Å": 2.65, "in_the_perfect_film": "O at 2.10, 2.12, 2.12, 2.13 and 2.20 Å; nearest metal Ga at 3.06 Å", "moved_from_there_Å": 1.15, "s_electrons_gained_in_r²SCAN": 0.2, "in_the_perfect_film_in_r²SCAN": {"C_Q_MHz": 191, "η": 0.61}, "C_Q_MHz": {"r²SCAN": -366, "LAK": -380, "HSE06": -395}, "η": {"r²SCAN": 0.75, "LAK": 0.69, "HSE06": 0.73}}], "other_atoms_within_4_Å": {"columns": "the atom (and its neighbours), its distance from the defect in Å, C_Q in MHz in the perfect film in r²SCAN, the same here in r²SCAN, LAK and HSE06, and η here in r²SCAN", "rows": ["O 108 (InZn2, was In2Zn2) 1.88 2.25 -2.07 -1.89 -2.10 0.23", "Zn 69 (4 O) 2.45 27.7 27.5 28.0 28.0 0.57", "In 18 (6 O) 2.50 -311 -228 -225 -239 0.59", "In 19 (6 O) 2.53 -85 -91 -91 -97 0.62", "O 135 (In3Zn) 2.71 2.77 2.22 2.12 2.30 0.15", "O 75 (In4) 2.74 3.20 -2.24 -2.08 -2.43 0.59", "O 149 (In3Zn) 2.76 -1.31 -1.65 -1.57 -1.75 0.90", "Zn 60 (4 O) 2.90 19.2 -11.9 -12.1 -12.3 0.90", "O 92 (In3Zn) 2.99 2.74 -2.25 -2.13 -2.38 0.94", "O 146 (In3Ga) 3.02 2.18 2.16 2.00 2.30 0.56", "In 8 (5 O) 3.49 -254 -240 -237 -255 0.60", "O 86 (In2GaZn) 3.70 2.18 1.75 1.59 1.82 0.59", "In 6 (5 O) 3.74 232 227 224 239 0.36", "O 144 (In3Zn) 3.80 2.71 2.68 2.43 2.91 0.58", "O 113 (InGaZn) 3.85 2.85 3.08 2.80 3.27 0.68", "O 129 (In4) 3.86 -2.49 -2.80 -2.65 -2.97 0.32", "In 14 (5 O) 3.88 209 223 217 232 0.80"]}, "run_times": ["r²SCAN ground state, with core levels and field gradients, in VASP, 2 runs (168 to 169 atoms): 706 to 1,156 s each on 16 vCPUs (AMD EPYC, Intel Xeon).", "LAK ground state, with core levels and field gradients, in VASP (169 atoms): 731 s on 16 vCPUs (AMD EPYC).", "HSE06 ground state, with core levels and field gradients, in VASP (169 atoms): 3,258 s on 16 vCPUs (AMD EPYC)."]}